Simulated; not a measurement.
{"formula": "MgVCl4", "space_group": "P2/m", "property": "effective masses", "method": {"name": "r²SCAN+U+rVV10 without spin–orbit coupling or phonons, as the bare bands' conductivity masses, averaged over each edge's carriers at 300 K", "program": "The DFT code and BoltzTraP2 26.3.1"}, "notes": ["The layers lie in the ab plane.", "A carrier's mass is the harmonic mean over directions.", "The distance to the next band is the least at one k-point, among the states within 0.1 eV of the edge.", "The moments are held in their order, which a real crystal may have lost at 300 K. Another order, even of nearly the same energy, can halve or double a heavy mass.", "These masses can depend strongly on the U, and with the same U two codes differed by a quarter in one of our tests. Real carriers in such a crystal may hop as small polarons, which are left out.", "The remaining notes are on the crystal's structure and ground state.", "In our tests on five chlorides and bromides, the gap in r²SCAN with a U was up to 1.5 eV too narrow.", "r²SCAN+U+rVV10 can choose the wrong magnetic order, or give one to a crystal that really has none."], "caution": "Some of these results are doubtful; see the notes after them.", "structure": {"cell": {"a": 6.268, "b": 3.596, "c": 5.807, "beta": 89.79}, "sites": [["Mg", "1a", 0, 0, 0], ["V", "1e", 0.5, 0.5, 0], ["Cl", "2m", 0.3331, 0, 0.7626], ["Cl", "2n", 0.1667, 0.5, 0.2364]], "relaxed_in": "r²SCAN+U+rVV10 (U = 1 eV on V)", "starting_structure": "a calculated one from the Alexandria database"}, "values": {"electron_mass_mₑ": 6.8, "electron_masses_by_direction_mₑ": {"along b": 2.6, "at 4° from a": 33, "at 4° from the normal to the ab plane": 41}, "electron_mass_within_layers_mₑ": 4.8, "electron_density_of_states_mass_mₑ": 15, "effective_density_of_conduction_states_at_300_K_per_cm3": 1.4e+21, "distance_to_the_next_conduction_band_of_its_spin_eV": 0.0, "hole_mass_mₑ": 16, "hole_masses_by_direction_mₑ": {"along b": 9.4, "at 3° from a": 16, "at 3° from the normal to the ab plane": 45}, "hole_mass_within_layers_mₑ": 12, "hole_density_of_states_mass_mₑ": 24, "effective_density_of_valence_states_at_300_K_per_cm3": 2.9e+21, "distance_to_the_next_valence_band_of_its_spin_eV": 0.0}, "ground_state": {"method": "r²SCAN+U+rVV10", "program": "dft", "energy_above_hull_meV_per_atom": 0, "magnetic_order": "antiferromagnetic"}, "notes_on_the_results": {"notes": ["The magnetic cell is twice as large as the crystal's primitive cell. That folds the bands, so the next band can be the same one, brought from another wavevector."], "on_the_method": {"known_error": "We have no test on magnets or on bands as narrow as its electrons' and holes', whose masses depend strongly on the functional and the U, and whose real carriers often hop as small polarons."}}, "run_times": {"this_property": ["r²SCAN+U+rVV10 single point with band energies, 6 runs (12 atoms, 144 k-points, spin-polarised): from 13 s (bands at 60 k-points) to 50 s (bands at 320 k-points) on 16 vCPUs (Intel Xeon), summing to 2.6 min.", "BoltzTraP2, band interpolation and Boltzmann transport (12 atoms, 10 bands, 569 irreducible k-points): 6 s on 4 vCPUs (AMD EPYC).", "Together these used 43 vCPU-minutes."]}}